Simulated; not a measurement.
{"formula": "LaRu4P12", "space_group": "Im-3", "property": "the bulk modulus, at the volume where the RPA's energy is least", "method": {"name": "the RPA on the bulk modulus, starting from the crystal as relaxed in r²SCAN", "program": "VASP 6.6.1; our DFT code", "by_quantity": ["bulk modulus: RPA"], "in_general": "Exact exchange plus correlation in the random-phase approximation (RPA), on r²SCAN's orbitals (usually PBEsol's with Na), at five volumes, without vibrations. The ground state's method gives the curve's shape. Against measurements listed by Goldzak et al. (2022) and Levämäki et al. (2014), it missed on average by 2% for seven simple insulators, 4% for ten nonmagnetic transition metals and 7% for five soft metals. r²SCAN missed by 3, 8 and 6%. VASP gives the exchange and correlation energies, or our DFT code for a soft metal, and the other repeats them only in a separate check. Our own scripts choose the cells, combine and extrapolate the runs, and fit the curve.", "caveats": ["The error is judged from the energies' scatter and their changes with the settings, and from the error of the volume, on which a modulus depends steeply. It leaves out the RPA's own error."]}, "notes": ["The error is judged from the energies' scatter and their changes with the settings, and from the error of the volume, on which a modulus depends steeply. It leaves out the RPA's own error. The calculations went as far as 27 k-points, with reduced cutoffs on the finest mesh."], "structure": {"cell": {"a": 8.085}, "sites": [["La", "2a", 0, 0, 0], ["Ru", "8c", 0.25, 0.25, 0.25], ["P", "24g", 0, 0.1439, 0.3583]], "relaxed_in": "r²SCAN", "starting_structure": "a calculated one from the Materials Project"}, "values": {"bulk_modulus_by_the_RPA_in_GPa": 177}, "notes_on_the_results": {"notes": ["VASP calculated the energy by the RPA, with exact exchange, on r²SCAN's orbitals, at 12.73, 14.07, 15.54, 17.18 and 18.99 Å³ per atom. At each volume, r²SCAN relaxed the atoms.", "Bulk modulus by the RPA: 177 ± 13 GPa, at zero pressure and without vibrations. That is at 15.43 Å³ per atom, where its energy is least.", "From the same cells r²SCAN gives 173 GPa, at its own 15.54 Å³ per atom. The two methods' own moduli differ by no more than the error, so this doesn't settle which is the larger.", "At those volumes the RPA's energy lies 369, 76, 0, 87 and 306 meV per atom above the lowest of them, and r²SCAN's figures are 397, 91, 0, 77 and 283.", "r²SCAN's curve is scaled and tilted to fit the RPA's energies, which scatter about it by 1.5 meV per atom. The symmetry is kept, so nothing here tests whether the crystal is stable."], "on_the_method": {"uncertainty_of_the_calculation": {"bulk modulus": "12 GPa"}}}, "run_times": {"this_calculation": ["Our DFT code, r²SCAN relaxation in a fixed cell, 5 runs (17 atoms, 7×7×7 k-mesh): from 5 s (2 steps) to 12 s (4 steps) on 16 vCPUs (AMD EPYC), summing to 45 s."]}}